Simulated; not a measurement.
{"formula": "RbOsBr6", "space_group": "R-3m", "property": "refractive index and optical absorption", "method": {"name": "r²SCAN+rVV10 by independent particles, moved to HSE06's gap, without excitons, local fields, phonons or spin–orbit coupling", "program": "dft", "known_error": "We have no test on magnets, and in our tests on 54 other crystals with direct gaps over 1.2 eV, it missed the refractive index measured below the gap by 3% on average."}, "notes": ["In a magnet one shift for all transitions is crude, and those within an ion's own shell, which colour many such crystals, are missing. If p, d or f levels of Os form a band edge, spin–orbit coupling mixes them, which can brighten a weak or forbidden transition, though not one that parity forbids.", "Spin–orbit coupling, which is left out, may change the gap and this spectrum.", "The onsets share the error of HSE06's gap. In our one test on a magnet of a 4d or 5d metal HSE06's gap was about 2 eV wider than the measured one, and in 44 magnetic insulators of 3d metals it missed by 0.7 eV on average.", "The remaining notes are on the crystal's structure and ground state.", "Without a U, the gap in r²SCAN+rVV10 of a compound with moments on an open d shell can be several times too narrow.", "The magnetic orders were compared without spin–orbit coupling, which is strong on Os, and can change which is lowest.", "r²SCAN+rVV10 can choose the wrong magnetic order, or give one to a crystal that really has none."], "values": {"refractive_index_at_long_wavelengths": 2.48, "electronic_permittivity": 6.16, "refractive_index_at_589_nm": 2.52, "refractive_index_at_589_nm_by_polarisation": {"across c": 2.46, "along c": 2.76}, "birefringence_at_long_wavelengths": 0.072, "birefringence_at_589_nm": 0.304, "abbe_number": null, "onset_of_direct_absorption_at_1_per_μm_eV": 1.55, "onset_above_band_gap_eV": 0.23, "onset_of_direct_absorption_at_10_per_μm_eV": 1.81, "direct_absorption_at_589_nm_per_μm": 32, "efficiency_of_an_ideal_solar_cell_0.5_μm_thick_by_direct_absorption_percent": 25.6}, "structure": {"cell": {"a": 9.986, "c": 8.742}, "sites": [["Rb", "3a", 0, 0, 0], ["Os", "3b", 0, 0, 0.5], ["Br", "18h", 0.1162, 0.8838, 0.6632]], "relaxed_in": "r²SCAN+rVV10", "starting_structure": "a calculated one, made by putting other elements into a structure from the Materials Project or the Crystallography Open Database and relaxing it with the learned potential PET-OMat"}, "ground_state": {"method": "r²SCAN+rVV10", "program": "dft", "energy_above_hull_meV_per_atom": 10, "magnetic_order": "antiferromagnetic"}, "notes_on_the_results": {"notes": ["Every transition is moved up by 0.69 eV, which makes the least direct gap 1.42 eV, as in HSE06. The band gap in HSE06 is 1.32 eV, and without phonons nothing is absorbed between the two.", "The transition across r²SCAN+rVV10's least direct gap is forbidden or nearly so: its Kane energy 2|p|²/m is under 0.01 eV. The first transition at that point whose mean Kane energy is 1 eV or more lies 0.72 eV higher.", "The polarisations' onsets lie close together: their spread, from where one reaches 1 per μm to where all do, is 0.07 eV.", "Up to 8 eV, the mean ε₂, smoothed by 0.1 eV, has peaks of 9.3 at 2.0 eV, 4.3 at 4.3 eV and 3.3 at 6.3 eV.", "Light of 589 nm lies above the direct gap, so the index there is the real part of a complex one, which we haven't tested and which can change fast with the wavelength. The mean index doesn't rise from 656 nm to 486, where it is 3.70 and 2.02, so it has no Abbe number.", "Sunlight (AM1.5G) offers 35.5 mA/cm² above the band gap of 1.32 eV, of which a film 500 nm thick on a mirror, with no reflection at its front, absorbs 27.4 by direct transitions. With only the radiative loss of a perfect absorber with that gap, a film's efficiency would be 25.6%."]}, "run_times": {"this_property": ["HSE06 single point with band energies (16 atoms, 3×3×3 k-mesh, bands at 3 k-points, spin-polarised): 65 s on 16 vCPUs (Intel Xeon).", "r²SCAN+rVV10 single point with independent-particle optics (16 atoms, 80 k-points, 165 bands, k·p interpolation between the k-points, spin-polarised): 1.9 min on 16 vCPUs (Intel Xeon).", "r²SCAN+rVV10 single point with independent-particle optics (16 atoms, 80 k-points, 1 k-point for the optics, 36 empty bands, spin-polarised): 40 s on 16 vCPUs (Intel Xeon).", "Together these used 59 vCPU-minutes."]}}